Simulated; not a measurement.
{"formula": "CsAuTe", "space_group": "Pmma", "property": "electric field gradients and quadrupole couplings", "method": {"name": "r²SCAN+rVV10", "program": "dft", "known_error": "These runs use's own PAW data, which differ from the ground state's."}, "notes": ["The gradients are for atoms at rest. Vzz is the tensor's principal value of largest size. A coupling is the size of eQVzz/h, for the isotope's tabulated quadrupole moment Q (Stone, IAEA, INDC(NDS)-0833, 2021).", "Spin–orbit coupling is left out, which can move the gradients at and beside Au and Te. In our tests it moved some heavy elements' by next to nothing, and Bi's in Bi₂Se₃ by over half.", "The remaining notes are on the crystal's structure and ground state.", "The gap in r²SCAN+rVV10 is typically 20 to 30% too narrow, by our tests.", "With spin–orbit coupling a gap in r²SCAN+rVV10 is usually too narrow, so it needn't be nearer the real one than the gap without."], "caution": "Some of these results are doubtful; see the notes after them.", "values": {"sites": {"Cs": {"Vzz_1e21_V_per_m2": 5.11, "asymmetry": 0.96, "isotope": "133Cs", "quadrupole_coupling_size_MHz": 0.423, "highest_NQR_line_MHz": 0.082}, "Au": {"Vzz_1e21_V_per_m2": -44.7, "asymmetry": 0.31, "Vzz_axis": "towards a neighbouring Te", "isotope": "197Au", "quadrupole_coupling_size_MHz": 591, "highest_NQR_line_MHz": 300}, "Te": {"Vzz_1e21_V_per_m2": -35.3, "asymmetry": 0.48}}}, "structure": {"cell": {"a": 6.049, "b": 5.32, "c": 7.251}, "sites": [["Cs", "2e", 0.25, 0, 0.2883], ["Au", "2b", 0, 0.5, 0], ["Te", "2f", 0.25, 0.5, 0.7054]], "relaxed_in": "r²SCAN+rVV10", "starting_structure": "a calculated one from the Materials Project"}, "ground_state": {"method": "r²SCAN+rVV10", "program": "dft", "energy_above_hull_meV_per_atom": 0, "magnetic_order": "none"}, "notes_on_the_results": {"notes": ["By Löwdin's projections in the DFT code, Au's d orbitals hold 9.73 electrons, and dxy + dx²−y² − (dxz + dyz)/2 − dz² is +0.14, with z along the axis of Vzz. These counts move charge from anions to cations, so they compare only between sites with like neighbours, and to about 0.03 electron. A positive imbalance makes Vzz more positive, but uneven p orbitals, which aren't counted, often outweigh it.", "The gradient at Au is less sure than the known error says. Those of linear gold(I) were 11 to 38% too small, and those of square-planar gold(III) up to 1.9 mm/s off, most of all where the measured one is near zero.", "Where the asymmetry is near 1, Vzz's sign and axis say little.", "The remaining notes are on the crystal's structure and ground state.", "The crystal's relaxation moved far from the starting structure.", "Learned potentials relaxed some other structures of this formula and put them higher, and DFT didn't calculate them, so one may still be lower."]}, "run_times": {"this_property": ["r²SCAN+rVV10 single point with electric field gradients (6 atoms, 160 k-points): 29 s on 4 vCPUs (Intel Xeon).", "r²SCAN+rVV10 single point (6 atoms, 160 k-points): 19 s on 4 vCPUs (AMD EPYC).", "Together these used 3.2 vCPU-minutes."]}}